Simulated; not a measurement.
{"formula": "Nd3MoO7", "space_group": "P2_12_12_1", "property": "refractive index and optical absorption", "method": {"name": "r²SCAN+U by independent particles, moved to HSE06's gap, without excitons, local fields, phonons or spin–orbit coupling", "program": "our DFT code", "known_error": "We have no test on magnets or with 4f electrons held in the core, and in our tests on 54 other crystals with direct gaps over 1.2 eV, it missed the refractive index measured below the gap by 3% on average."}, "notes": ["In a magnet one shift for all transitions is crude, and those within an ion's own shell, which colour many such crystals, are missing. The 4f electrons of Nd are held in the core, so every transition from or to them is missing, and the real crystal can absorb light below these onsets.", "The onsets share the error of HSE06's gap. In our one test on a magnet of a 4d or 5d metal HSE06's gap was about 2 eV wider than the measured one, and in 44 magnetic insulators of 3d metals it missed by 0.7 eV on average.", "Coordinates of k are in the reciprocal axes of the conventional cell.", "The remaining notes are on the crystal's structure and ground state.", "Nd is calculated as trivalent, with its 4f electrons held in the core, so their moment and levels are left out. Its PAW file is pslibrary's, regenerated with an added f projector that was set by agreement with VASP.", "The gap in r²SCAN+U may be too narrow, but a U on Mo or W can also open a gap in a crystal that is really a metal.", "r²SCAN+U can choose the wrong magnetic order, or give one to a crystal that really has none.", "A U can give moments to a compound with one d electron that really has none, as it does the metal SrVO₃, and VO₂, whose ions really pair."], "caution": "Some of these results are doubtful; see the notes after them.", "values": {"refractive_index_at_long_wavelengths": 2.19, "electronic_permittivity": 4.8, "refractive_index_at_589_nm": 2.33, "refractive_index_at_589_nm_by_polarisation": {"along a": 2.29, "along b": 2.3, "along c": 2.41}, "birefringence_at_long_wavelengths": 0.075, "birefringence_at_589_nm": 0.114, "abbe_number": null, "onset_of_direct_absorption_at_1_per_μm_eV": 2.16, "onset_above_band_gap_eV": 0.18, "onset_of_direct_absorption_at_10_per_μm_eV": 3.48, "direct_absorption_at_589_nm_per_μm": 0, "efficiency_of_an_ideal_solar_cell_0.5_μm_thick_by_direct_absorption_percent": 10.1}, "structure": {"cell": {"a": 7.596, "b": 7.631, "c": 10.868}, "sites": [["Nd", "4a", 0.0047, 0.0414, 0.2838], ["Nd", "4a", 0.0037, 0.5559, 0.7703], ["Nd", "4a", 0.237, 0.2096, 0.0048], ["Mo", "4a", 0.2497, 0.2541, 0.4996], ["O", "4a", 0.001, 0.2876, 0.8676], ["O", "4a", 0.005, 0.6656, 0.9938], ["O", "4a", 0.0153, 0.7555, 0.3673], ["O", "4a", 0.196, 0.3752, 0.3572], ["O", "4a", 0.2157, 0.4392, 0.6229], ["O", "4a", 0.2135, 0.9273, 0.1226], ["O", "4a", 0.2106, 0.9604, 0.8778]], "relaxed_in": "r²SCAN+U (U = 2.7 eV on Mo)", "starting_structure": "a calculated one from the Materials Project"}, "ground_state": {"method": "r²SCAN+U", "program": "our DFT code", "energy_above_hull_meV_per_atom": 0, "magnetic_order_without_4f_moments": "antiferromagnetic"}, "notes_on_the_results": {"notes": ["Every transition is moved up by 0.33 eV, which makes the least direct gap 2.15 eV, as in HSE06. The band gap in HSE06 is 1.98 eV, and without phonons nothing is absorbed between the two.", "The transition across r²SCAN+U's least direct gap, at the zone-boundary point k = (0, 0, 0.5), is weak: its Kane energy 2|p|²/m is 0.03 eV, as a mean over polarisations (0.00 along a, 0.00 along b and 0.09 along c). The first transition at that point whose mean Kane energy is 1 eV or more lies 2.96 eV higher.", "The polarisations' onsets lie close together: their spread, from where one reaches 1 per μm to where all do, is 0.02 eV.", "Up to 9 eV, the mean ε₂, smoothed by 0.1 eV, has peaks of 0.29 at 2.9 eV, 0.79 at 3.5 eV and 3.4 at 5.1 eV.", "The mean index rises by 0.0160 from 656 to 486 nm, for an Abbe number of 83.8, which doesn't count, since the crystal absorbs at or near those wavelengths.", "Sunlight (AM1.5G) offers 15.1 mA/cm² above the band gap of 1.98 eV, of which a film 500 nm thick on a mirror, with no reflection at its front, absorbs 6.6 by direct transitions. With only the radiative loss of a perfect absorber with that gap, a film's efficiency would be 10.1%.", "HSE06 can hold up moments and open a false gap in a compound of a 4d or 5d metal that is really a metal, as many ruthenates and molybdates are."]}, "run_times": {"this_property": ["Our DFT code, HSE06 single point with band energies, 2 runs (44 atoms, 18 k-points, bands at 7 k-points, spin-polarised): 26 to 28 min each on 32 vCPUs (AMD EPYC).", "Our DFT code, PBEsol+U single point, 2 runs (44 atoms, 4 k-points, spin-polarised): 31 to 43 s each on 4 vCPUs (AMD EPYC).", "Our DFT code, PBEsol+U search for the lowest filling of the orbitals (44 atoms, 4 k-points, spin-polarised, light settings): 5.7 min on 4 vCPUs (AMD EPYC).", "Our DFT code, r²SCAN+U single point with independent-particle optics, 2 runs (44 atoms, 72 k-points, spin-polarised): 5.2 min (1 k-point for the optics, 143 empty bands) and 83 min (213 empty bands, k·p interpolation between the k-points) on 16 vCPUs (AMD EPYC).", "Together these used 53 vCPU-hours."]}}